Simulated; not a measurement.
{"formula": "NaSr2InCl8", "space_group": "P2/m", "property": "effective masses", "method": {"name": "r²SCAN+rVV10 without spin–orbit coupling or phonons, as the bare bands' conductivity masses, averaged over each edge's carriers at 300 K", "program": "The DFT code and BoltzTraP2 26.3.1", "known_error": "We have no test on bands as narrow as its holes', whose masses depend strongly on the functional, and whose real carriers often hop as small polarons, while in our tests the electrons' masses of 12 semiconductors were 8% off HSE06's."}, "notes": ["A carrier's mass is the harmonic mean over directions.", "The distance to the next band is the least at one k-point, among the states within 0.1 eV of the edge.", "Coordinates of k are in the reciprocal axes of the conventional cell.", "The remaining notes are on the crystal's structure and ground state.", "The gap of a halide in r²SCAN+rVV10 is typically 25 to 35% too narrow, by our tests."], "structure": {"cell": {"a": 6.228, "b": 8.532, "c": 6.444, "beta": 90.97}, "sites": [["Na", "1a", 0, 0, 0], ["Sr", "2l", 0.5, 0.2485, 0.5], ["In", "1b", 0, 0.5, 0], ["Cl", "2m", 0.2533, 0, 0.3365], ["Cl", "2n", 0.2318, 0.5, 0.3339], ["Cl", "4o", 0.2285, 0.2821, 0.86]], "relaxed_in": "r²SCAN+rVV10", "starting_structure": "a calculated one from the Alexandria database"}, "values": {"electron_mass_mₑ": 1.0, "electron_masses_by_direction_mₑ": {"at 15° from [101]": 0.88, "along b": 1.1, "at 13° from [10−1]": 1.1}, "electron_density_of_states_mass_mₑ": 0.98, "effective_density_of_conduction_states_at_300_K_per_cm3": 2.4e+19, "conduction_bottom_at": "Γ", "distance_to_the_next_conduction_band_eV": 2.31, "hole_mass_mₑ": 9.1, "hole_masses_by_direction_mₑ": {"at 20° from a": 5.0, "at 20° from the normal to the ab plane": 15, "along b": 16}, "hole_density_of_states_mass_mₑ": 8.5, "effective_density_of_valence_states_at_300_K_per_cm3": 6.3e+20, "valence_top_at": "zone-boundary point k = (0.5, 0.5, 0)", "distance_to_the_next_valence_band_eV": 0.04}, "ground_state": {"method": "r²SCAN+rVV10", "program": "dft", "energy_above_hull_meV_per_atom": 65, "magnetic_order": "none"}, "run_times": {"this_property": ["r²SCAN+rVV10 single point with band energies, 5 runs (12 atoms, 36 k-points): from 5 s (bands at 52 k-points) to 20 s (bands at 320 k-points) on 16 vCPUs, summing to 76 s.", "r²SCAN+rVV10 single point with band energies (12 atoms, 36 k-points, bands at 1 k-point): 14 s on 4 vCPUs (Intel Xeon).", "BoltzTraP2, band interpolation and Boltzmann transport (12 atoms, 9 bands, 538 irreducible k-points): 5 s on 4 vCPUs (AMD EPYC).", "Together these used 22 vCPU-minutes."]}}